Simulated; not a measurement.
{"material": "amorphous SiO₂/largely crystalline HfO₂ with an oxide layer of 75% Lu and 25% Zr", "family": "dipole layers between amorphous silica and largely crystalline hafnia", "design": {"dopant": "Lu", "codopant": "Zr", "share": 25}, "added_cations_1e14_per_cm2": {"Lu": 5.44, "Zr": 1.81}, "method": "Learned potentials made this structure. NEP89 quenched the two films, and PET-MAD relaxed them, and then, with every mass set to 25 u, melted the middle of the stack at 5000 K, held it at 3200 K for 4.5 ps, cooled it to 1400 K in 9 ps and then to 100 K, and relaxed it. r²SCAN at 500 eV (PAW, Γ point, dipole correction) then relaxed it for up to 12 steps, towards 0.12 eV/Å. Atoms tagged 0 stayed where the potentials put them, and those tagged 2 moved as one body. The undoped stacks' and crystalline oxides' values were calculated beforehand in the DFT code, with the same PAW files. A threshold shift is the vacuum step of a blank, which is the same stack with a layer of HfO₂, less this stack's.", "check_against_measurements": "This method missed its check: for six elements, differences between mean shifts were 0.32 V off, where 0.25 was allowed and predicting no change gives 0.44. That supports a large change's direction, and not its size. The other quantities are unchecked. No measured shift was compared for Lu. No measured shift was compared for Zr.", "limits": "There is no silicon channel, gate metal or fixed charge, and the layer was put at the interface by hand. The potentials have no explicit long-range electrostatics. PET-MAD's energies favour large dipoles more than r²SCAN's do, so it probably exaggerates differences between layers. The slab's free faces can set its gap. The melt's height is fixed by an assumed volume for each oxide, which the added thickness mostly repeats.", "note": "This is one small glass. Its step scatters from glass to glass by 0.6 to 1.2 V, depending on the layer, so only the mean of many is a prediction. A state's shares are as the DFT code divides it among the atoms, and another division would give other shares.", "zero_of_the_shifts": "The blank only adds HfO₂ to HfO₂, which should shift nothing, yet its vacuum step lies 0.26 ± 0.05 V from that of the stack with no layer, for an unknown cause. So the zero of these shifts is unsure by about that much, and those from the blank were mostly more negative than the measured ones. This layer's mean shift is negative from the blank and positive from the stack with no layer, so the calculation doesn't show which way it moves a threshold.", "threshold_shift_of_all_cells_V": {"mean": -0.255, "standard_error": 0.071, "cells": 127, "mean_from_the_stack_with_no_layer": 0.009}, "r2SCAN": {"vacuum_step_hafnia_less_silica_eV": -1.545, "slab_gap_eV": 4.267, "highest_filled_state_shares": {"Si": 0.0, "O": 0.94, "Hf": 0.05, "Lu": 0.01, "Zr": 0.0}, "lowest_empty_state_shares": {"Si": 0.0, "O": 0.39, "Hf": 0.6, "Lu": 0.0, "Zr": 0.0}, "threshold_shift_V": 0.037, "largest_force_left_eV_per_angstrom": 0.044, "dopants": {"Lu": {"effective_coordination_number": 5.76, "oxygen_bond_angstrom": 2.237, "share_of_its_oxygens_on_Si": 0.32, "share_of_its_oxygens_on_Hf": 0.71}, "Zr": {"effective_coordination_number": 4.82, "oxygen_bond_angstrom": 2.04, "share_of_its_oxygens_on_Si": 0.33, "share_of_its_oxygens_on_Hf": 0.44}}, "Si_O_Si_bridges": 42, "oxygens_on_one_Si": 12, "O_O_bonds": 0}, "structure_from_the_learned_potentials": {"cell_angstrom": [10.5, 10.5, 29.0], "elements": "Si O O O O O O Si O Si O O Si O Si Si O O O O O O O Si O Si Si Si O Si O O Si O Si O O O Si Si O O O O O O Si Si O O O O O O Si Si O O O O O Si Si O O O O Si O Si O Si O Hf Hf O Hf Hf Hf O O Hf Hf O O Hf Hf O Hf O O O O O O O Hf O Hf Hf O O O Hf O O O O O O Hf O O Hf O O O Hf O O O Hf O O O Hf O Hf O O O O O O O Hf Hf O Hf Hf O O O O O Lu O O Lu O O O O O Lu O O O O O Lu Zr Lu Lu Zr", "tags": "000101010101000101100110101010011100000101101001111000110010110010111110122221212221221211212122211112212211221111111222222112211121212112212111111111111111111111111", "positions_angstrom": [[4.192, 7.309, 6.273], [10.113, 2.678, 6.949], [5.676, 0.878, 5.151], [1.497, 7.859, 13.323], [7.445, 2.252, 6.656], [5.452, 8.302, 10.435], [2.158, 2.069, 6.427], [5.827, 8.15, 12.024], [2.629, 6.923, 6.045], [9.362, 0.016, 16.794], [1.363, 6.406, 8.373], [1.692, 6.394, 10.998], [7.486, 5.762, 8.607], [6.693, 7.176, 8.494], [5.198, 10.013, 5.97], [9.058, 0.213, 9.616], [8.448, 8.192, 6.406], [7.471, 5.272, 10.126], [0.176, 10.462, 9.462], [10.499, 6.681, 6.006], [5.989, 3.708, 5.283], [3.832, 2.826, 10.414], [2.24, 8.552, 9.553], [3.377, 1.341, 7.223], [1.934, 10.324, 11.541], [1.363, 6.176, 6.746], [1.397, 3.035, 12.478], [5.959, 2.256, 6.033], [3.791, 6.123, 15.359], [1.162, 3.162, 7.109], [6.44, 9.789, 6.991], [8.046, 4.596, 12.527], [2.377, 6.912, 9.584], [1.355, 2.395, 10.967], [8.837, 1.728, 7.254], [5.156, 6.067, 5.913], [8.263, 9.516, 8.809], [6.666, 4.734, 7.653], [5.213, 7.354, 9.111], [9.496, 5.106, 13.065], [4.788, 8.552, 5.367], [5.42, 4.54, 11.654], [3.95, 6.371, 9.741], [4.737, 2.256, 7.133], [8.618, 0.294, 11.161], [1.644, 3.34, 8.664], [6.424, 5.077, 6.059], [8.11, 10.334, 12.643], [0.17, 4.104, 12.673], [10.396, 9.694, 15.869], [0.542, 3.98, 16.26], [8.926, 6.031, 7.924], [8.643, 1.626, 8.861], [3.774, 10.405, 6.639], [4.251, 3.418, 11.886], [6.859, 5.261, 11.631], [4.245, 7.67, 7.87], [7.83, 5.786, 5.558], [6.856, 9.299, 12.483], [1.404, 4.589, 6.422], [0.165, 8.52, 11.097], [1.216, 9.552, 10.348], [8.938, 6.659, 6.413], [8.978, 0.225, 6.641], [1.202, 1.902, 13.581], [2.813, 1.052, 8.72], [9.888, 6.597, 12.496], [2.41, 2.352, 9.726], [2.827, 3.869, 12.573], [0.76, 7.3, 11.955], [6.646, 6.75, 12.203], [8.029, 9.513, 7.199], [5.264, 0.655, 17.649], [9.532, 1.345, 23.423], [4.284, 9.178, 22.322], [0.786, 7.74, 23.846], [6.033, 1.343, 23.423], [3.295, 7.928, 14.55], [9.532, 6.594, 23.421], [0.833, 1.475, 19.898], [2.534, 8.062, 22.029], [7.782, 9.181, 22.325], [2.534, 6.591, 23.419], [4.334, 6.631, 19.997], [0.78, 5.299, 23.788], [0.783, 3.928, 22.32], [9.319, 5.252, 19.716], [7.778, 5.301, 23.795], [2.475, 0.311, 19.707], [0.816, 9.384, 20.009], [7.784, 2.494, 23.849], [2.716, 9.516, 17.997], [6.034, 2.814, 22.033], [4.29, 9.328, 20.097], [7.785, 7.743, 23.849], [4.283, 7.74, 23.848], [7.782, 3.931, 22.323], [5.714, 6.603, 17.885], [6.396, 9.742, 16.321], [7.864, 7.504, 17.974], [4.293, 1.409, 19.825], [2.534, 2.811, 22.028], [4.281, 2.49, 23.847], [3.525, 0.184, 16.423], [7.778, 0.052, 23.797], [9.521, 0.092, 21.838], [9.389, 5.536, 14.63], [2.617, 1.524, 17.701], [0.786, 2.49, 23.847], [2.529, 0.087, 21.837], [4.289, 8.023, 18.508], [5.911, 4.009, 18.175], [7.766, 8.278, 15.936], [2.726, 5.366, 19.748], [2.443, 6.821, 18.274], [9.374, 9.592, 13.398], [7.828, 9.462, 20.296], [0.784, 9.178, 22.321], [9.532, 8.066, 22.034], [6.029, 0.091, 21.837], [0.78, 0.049, 23.79], [4.283, 3.929, 22.32], [2.53, 5.337, 21.836], [9.829, 6.812, 18.434], [7.696, 4.173, 20.285], [6.034, 6.592, 23.422], [6.027, 5.34, 21.836], [6.029, 5.346, 19.709], [10.055, 1.158, 17.689], [2.554, 9.854, 14.881], [4.284, 0.049, 23.793], [7.651, 6.601, 19.744], [6.034, 8.065, 22.034], [1.022, 7.272, 15.939], [9.521, 5.341, 21.836], [4.373, 2.705, 18.218], [9.418, 0.279, 19.723], [9.533, 2.816, 22.034], [2.534, 1.342, 23.42], [6.143, 0.157, 19.675], [4.283, 5.298, 23.792], [4.267, 4.077, 20.162], [7.729, 1.304, 19.435], [0.811, 4.514, 20.044], [7.28, 3.575, 15.361], [5.764, 4.987, 16.304], [9.154, 9.388, 18.048], [4.972, 2.453, 12.966], [0.781, 8.324, 17.892], [7.936, 0.532, 16.223], [4.567, 8.123, 13.071], [2.778, 4.142, 18.078], [4.729, 2.948, 16.108], [5.216, 0.344, 15.097], [9.691, 7.854, 14.767], [6.322, 9.01, 18.257], [9.371, 3.894, 18.243], [4.442, 8.69, 16.301], [7.861, 5.768, 16.862], [7.553, 1.101, 13.474], [0.808, 2.874, 18.216], [6.112, 2.072, 14.508], [2.043, 5.476, 16.413], [1.024, 10.373, 13.412], [8.997, 4.262, 16.272]]}, "structure_after_r2SCAN": {"cell_angstrom": [10.5, 10.5, 29.0], "elements": "Si O O O O O O Si O Si O O Si O Si Si O O O O O O O Si O Si Si Si O Si O O Si O Si O O O Si Si O O O O O O Si Si O O O O O O Si Si O O O O O Si Si O O O O Si O Si O Si O Hf Hf O Hf Hf Hf O O Hf Hf O O Hf Hf O Hf O O O O O O O Hf O Hf Hf O O O Hf O O O O O O Hf O O Hf O O O Hf O O O Hf O O O Hf O Hf O O O O O O O Hf Hf O Hf Hf O O O O O Lu O O Lu O O O O O Lu O O O O O Lu Zr Lu Lu Zr", "tags": "000101010101000101100110101010011100000101101001111000110010110010111110122221212221221211212122211112212211221111111222222112211121212112212111111111111111111111111", "positions_angstrom": [[4.192, 7.309, 6.273], [10.113, 2.678, 6.949], [5.676, 0.878, 5.151], [1.323, 7.662, 13.179], [7.445, 2.252, 6.656], [5.432, 8.285, 10.428], [2.158, 2.069, 6.427], [5.785, 8.026, 12.003], [2.629, 6.923, 6.045], [9.456, -0.423, 16.579], [1.363, 6.406, 8.373], [1.74, 6.249, 10.934], [7.486, 5.762, 8.607], [6.693, 7.176, 8.494], [5.198, 10.013, 5.97], [9.072, 0.198, 9.592], [8.448, 8.192, 6.406], [7.419, 5.189, 10.094], [0.179, 10.405, 9.417], [10.499, 6.681, 6.006], [5.989, 3.708, 5.283], [3.822, 2.875, 10.333], [2.288, 8.49, 9.559], [3.377, 1.341, 7.223], [1.774, 10.106, 11.57], [1.363, 6.176, 6.746], [1.399, 2.809, 12.443], [5.959, 2.256, 6.033], [3.901, 5.73, 15.163], [1.162, 3.162, 7.109], [6.44, 9.789, 6.991], [7.985, 4.409, 12.452], [2.426, 6.852, 9.558], [1.404, 2.189, 10.935], [8.837, 1.728, 7.254], [5.156, 6.067, 5.913], [8.263, 9.516, 8.809], [6.666, 4.734, 7.653], [5.213, 7.354, 9.111], [9.477, 4.855, 12.899], [4.788, 8.552, 5.367], [5.362, 4.485, 11.732], [3.998, 6.313, 9.706], [4.737, 2.256, 7.133], [8.622, 0.196, 11.128], [1.644, 3.34, 8.664], [6.424, 5.077, 6.059], [8.114, 10.141, 12.569], [0.127, 3.836, 12.504], [10.504, 9.308, 15.621], [0.608, 3.581, 16.044], [8.926, 6.031, 7.924], [8.643, 1.626, 8.861], [3.774, 10.405, 6.639], [4.236, 3.309, 11.847], [6.818, 5.155, 11.598], [4.245, 7.67, 7.87], [7.83, 5.786, 5.558], [6.792, 9.188, 12.485], [1.404, 4.589, 6.422], [0.076, 8.275, 10.84], [1.148, 9.411, 10.294], [8.938, 6.659, 6.413], [8.978, 0.225, 6.641], [1.187, 1.703, 13.567], [2.813, 1.052, 8.72], [9.826, 6.331, 12.276], [2.42, 2.335, 9.69], [2.809, 3.669, 12.595], [0.675, 7.114, 11.772], [6.673, 6.66, 12.146], [8.029, 9.513, 7.199], [5.382, 0.26, 17.413], [9.632, 0.807, 23.149], [4.384, 8.64, 22.048], [0.885, 7.201, 23.572], [6.133, 0.805, 23.15], [3.212, 7.556, 14.459], [9.632, 6.056, 23.148], [0.918, 0.992, 19.675], [2.634, 7.524, 21.756], [7.882, 8.643, 22.051], [2.633, 6.053, 23.145], [4.427, 6.138, 19.75], [0.88, 4.761, 23.515], [0.883, 3.39, 22.046], [9.404, 4.772, 19.443], [7.878, 4.763, 23.521], [2.572, -0.144, 19.47], [0.923, 8.873, 19.755], [7.884, 1.955, 23.575], [2.813, 9.077, 17.781], [6.133, 2.276, 21.76], [4.409, 8.827, 19.846], [7.884, 7.204, 23.576], [4.382, 7.202, 23.574], [7.881, 3.393, 22.049], [5.808, 6.181, 17.658], [6.478, 9.313, 16.036], [7.965, 7.101, 17.763], [4.394, 0.922, 19.602], [2.633, 2.273, 21.754], [4.381, 1.952, 23.574], [3.632, -0.212, 16.225], [7.878, -0.486, 23.524], [9.621, -0.446, 21.564], [9.486, 5.255, 14.474], [2.71, 1.096, 17.511], [0.885, 1.952, 23.573], [2.628, -0.451, 21.563], [4.369, 7.548, 18.264], [6.0, 3.575, 17.916], [7.864, 7.847, 15.71], [2.824, 4.884, 19.496], [2.516, 6.363, 18.064], [9.346, 9.309, 13.253], [7.935, 8.928, 20.002], [0.883, 8.64, 22.047], [9.632, 7.528, 21.76], [6.128, -0.447, 21.564], [0.88, -0.489, 23.516], [4.383, 3.391, 22.047], [2.629, 4.799, 21.562], [9.947, 6.346, 18.162], [7.79, 3.685, 20.012], [6.133, 6.053, 23.148], [6.127, 4.802, 21.562], [6.137, 4.879, 19.455], [10.161, 0.704, 17.472], [2.603, 9.534, 14.722], [4.383, -0.49, 23.519], [7.756, 6.118, 19.49], [6.134, 7.526, 21.76], [1.336, 6.929, 15.663], [9.62, 4.803, 21.563], [4.479, 2.266, 18.009], [9.515, -0.199, 19.484], [9.632, 2.277, 21.76], [2.633, 0.804, 23.147], [6.239, -0.324, 19.414], [4.382, 4.76, 23.518], [4.359, 3.572, 19.892], [7.834, 0.82, 19.23], [0.902, 4.011, 19.766], [7.313, 3.234, 15.145], [5.83, 4.627, 16.07], [9.29, 8.922, 17.799], [4.973, 2.203, 12.761], [0.905, 7.871, 17.696], [8.025, 0.075, 16.049], [4.498, 7.873, 12.983], [2.875, 3.698, 17.82], [4.753, 2.566, 15.883], [5.291, -0.032, 14.872], [9.798, 7.514, 14.517], [6.406, 8.587, 17.97], [9.435, 3.419, 17.982], [4.492, 8.287, 16.078], [7.939, 5.353, 16.676], [7.652, 0.916, 13.43], [0.894, 2.43, 17.977], [6.073, 1.772, 14.327], [2.165, 5.013, 16.17], [0.966, 10.154, 13.458], [9.054, 3.87, 16.041]]}, "run_times": ["melt and quench of 2 cells with the learned potential PET-MAD, 64 runs (165 atoms): 2,137 to 4,841 s each on 4 vCPUs (AMD EPYC, Intel Xeon).", "r²SCAN relaxation, 127 runs (165 atoms): 140 to 736 s each on 16 vCPUs (AMD EPYC, Intel Xeon).", "HSE06 single point, 4 runs (165 atoms): 404 to 910 s each on 16 vCPUs (AMD EPYC, Intel Xeon)."]}